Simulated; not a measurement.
{"formula": "CaY2ZrO6", "space_group": "R3", "property": "point defect", "of": {"defect": "Y on Zr's site"}, "method": {"name": "r²SCAN supercell at one k-point, searched from several starting structures in PBEsol, corrected for its size, and set against HSE06's band edges", "program": "VASP 6.6.1, with our DFT code for the band edges and the permittivity, and pydefect 0.10.1 for the correction", "known_error": "This sort of defect wasn't checked systematically, but donors' levels deeper than 0.1 eV were 0.4 eV from measured ones on average, and anion vacancies' 0.6 eV, and localised holes were up to 0.8 eV too deep; formation energies were 0.5 eV off for Schottky and Frenkel pairs, nearly all in halides, and a like calculation of neutral oxygen vacancies was 0.8 eV off."}, "notes": ["Charges from +3 to −1 were calculated, in a supercell of 60 atoms whose images lie 10.0 Å apart. There, at one mean-value k-point, away from Γ, VASP relaxed 14 defect structures with PBEsol, and then, with r²SCAN, the best at each charge that the defect held. A relaxation stops, often at its first step in the second functional, once it is predicted to gain under 4 meV more in the first or 8 meV in the second, and that gain is counted. One that runs out of steps may have up to 50 meV left. The size correction (after Kumagai and Oba) uses a static permittivity of 14.8 to 15.3 by axis.", "Only the nearest neighbours are listed, so longer bonds may be left out. Where Y has a partly filled d shell, its levels are less sure, since r²SCAN misplaces such a shell. HSE06 often makes so wide a gap too narrow, by a few tenths of an eV or, in the widest, by over 2 eV, so levels may lie further from one edge or both than is given, and one just inside the true gap may be missed. The edges' error also passes into the formation energies of charged states, and of those with a shallow or localised carrier.", "The remaining notes are on the crystal's structure and ground state.", "The gap in r²SCAN is typically 20 to 30% too narrow, by our tests."], "caution": "Some of these results are doubtful; see the notes after them.", "values": {"host_band_gap_eV": 6.23, "stable_charges": [0, -1], "further_charges_may_be_stable": true, "transition_levels": [{"charges": "0/-1", "above_valence_band_eV": 1.2, "below_conduction_band_eV": 5.03, "kind": "hole localised at the defect"}], "formation_energy_with_fermi_level_at_valence_band_top_eV": {"+1": 2.12, "0": 1.64, "-1": 2.83}, "formation_energy_with_fermi_level_in_mid_gap_eV": -0.28, "growth_for_these_energies": {"favours_the_defect": "most", "chemical_potentials_from_elements_at_0_K_eV": {"Y": -8.03, "Zr": -9.29}, "in_equilibrium_with": ["the phases into which the crystal would decompose, in its place", "O₂ gas at 1000 K and 1 bar", "solid Y₂O₃ from the Materials Project", "solid CaZrO₃ from the Materials Project", "solid Ca₂ZrO₄ (structure by analogy)"]}, "opposite_growth": {"chemical_potentials_from_elements_at_0_K_eV": {"Y": -1.23, "Zr": -0.18}, "in_equilibrium_with": ["the phases into which the crystal would decompose, in its place", "solid Y₂O₃ from the Materials Project", "solid ZrO (structure by analogy)", "solid Y₄Zr₃O₁₂ from the Materials Project"], "adds_to_formation_energy_eV": 2.31}, "unpaired_electrons": {"0": 1, "-1": 0}, "capture_of_a_carrier": {"charge_before": 0, "captures": "electron", "zero_phonon_line_eV": 5.03, "relaxation_energy_eV": 1.18, "mean_phonon_energy_meV": 53, "huang_rhys_factor": 22.4, "classical_barrier_to_nonradiative_capture_eV": 3.14, "emission_peak_if_radiative_eV": 3.85, "emission_width_at_300_K_eV": 0.67}}, "structure": {"cell": {"a": 5.707, "c": 14.949}, "sites": [["Ca", "3a", 0, 0, 0], ["Y", "3a", 0, 0, 0.2188], ["Y", "3a", 0, 0, 0.7207], ["Zr", "3a", 0, 0, 0.5086], ["O", "9b", 0.01, 0.3697, 0.7807], ["O", "9b", 0.0586, 0.6748, 0.2741]], "relaxed_in": "r²SCAN", "starting_structure": "a calculated one from the Alexandria database"}, "ground_state": {"method": "r²SCAN", "program": "our DFT code", "energy_above_hull_meV_per_atom": 43, "magnetic_order": "none"}, "notes_on_the_results": {"notes": ["Aligned by the mean electrostatic potential, HSE06's valence-band top lies 0.75 eV below r²SCAN's, and its conduction-band bottom 0.30 eV above r²SCAN's, whose gap is 5.17 eV with the supercell's settings. Unless it is said below, a deep level stays put while those edges move, so its depth changes by that edge's shift.", "At the level (0/−1) the hole is localised on a pair of O that were 2.85 Å apart. Its energy is taken from the orbital that it empties, in the distorted cell with that orbital filled, since r²SCAN would spread it out, and moves with the valence-band top from r²SCAN to HSE06. It isn't known whether the defect can turn positive, since no starting structure put a second hole into the first one's distortion.", "At a charge of −1, it has 6 O at 2.21 to 2.31 Å, where Zr had 6 O at 2.08 to 2.17 Å. At a charge of 0 the defect has the localised hole. It is shared by two O, which close from 2.85 to 2.52 Å and hold 45% and 36% of its orbital.", "At a charge of +1 it or the atoms near it can rearrange, but the best such structure that was found misses being stable by 0.48 eV where it comes nearest: it has 6 O at 2.12 to 2.34 Å, where Zr had 6 O at 2.08 to 2.17 Å, and lies 0.4 Å off the site, and 2 O atoms have moved 0.6 to 0.7 Å off their sites, and two O have formed a bond of 1.54 Å.", "These energies put the crystal 43 meV per atom above its competing phases of other formulas, so it is taken as level with them, which narrows the chemical potentials' range or fixes them.", "At a charge of 0 the defect can capture an electron from the conduction-band bottom, which frees 5.03 eV. The atoms then move, by 2.4 amu^½ Å in mass-weighted distance, and give 1.18 eV to phonons, so the emission peaks at 3.85 eV. Of that relaxation, 0.37 eV is the correction for the cell's size, mostly for the ions' polarisation beyond it. The motion and its forces are only those within the cell. By the forces that set off that motion, the phonons' mean energy is 53 meV, and so the Huang–Rhys factor is 22. That makes the band 0.59 eV wide at half its height in the cold, and 0.67 eV at 300 K. The two states' parabolas cross 3.1 eV up, which is the classical barrier to capture without light. Any error in HSE06's gap passes into these energies. Stiff modes rule the phonons' mean energy, so the Huang–Rhys factor is a lower bound. The electron is taken from its band's edge, though by this method it first traps itself in this crystal, by 0.60 eV, which would lower the zero-phonon line by as much. In our tests in GaN, this method's emission peaks were 0.15 to 0.9 eV too low.", "By this method a hole also traps itself in the perfect crystal, by 0.76 eV, so no more than the rest of its depth binds it to the defect.", "O₂ is taken as no richer than at 1000 K and 1 bar, and all else is at 0 K. With the Fermi level less than 3.40 eV below the conduction-band bottom its energy is below zero, so it would form until it had pushed the Fermi level back."]}, "run_times": {"this_property": ["Our DFT code, r²SCAN single point (10 atoms, 4×4×4 k-mesh): 6 s on 4 vCPUs (AMD EPYC).", "Our DFT code, HSE06 single point with band energies (10 atoms, 50 k-points, bands at 6 k-points): 74 s on 16 vCPUs (AMD EPYC).", "Our DFT code, r²SCAN single point with band energies (10 atoms, 5×5×5 k-mesh, bands at 4 k-points): 5 s on 4 vCPUs (AMD EPYC).", "Our DFT code, r²SCAN DFPT Γ-point phonons, permittivity and Born charges with their ground state (10 atoms, 4×4×4 k-mesh, further k-points of its own for the field's response): 19 s on 16 vCPUs (AMD EPYC).", "pydefect, finite-size charge corrections, 19 runs: 2 to 3 s each on 4 vCPUs (AMD EPYC), summing to 43 s.", "Its runs, timed or not, include those on the perfect crystal, and any on an element, but not those behind its hull of competing phases."]}}